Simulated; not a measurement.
{"material": "amorphous La₀.₇Si₀.₃O₁.₆₅ on 4H-SiC", "family": "amorphous insulators on GaN and silicon carbide", "design": {"channel": "4H-SiC", "host": "La", "guest": "Si", "share": 0.3, "nitrogen": 0}, "what": "one cell of amorphous La₀.₇Si₀.₃O₁.₆₅", "formula": "La26O61Si11", "method": "Quenched from the melt with the learned potential PET-MAD, which also gave the vibrations, and relaxed with its cell in r²SCAN (our DFT code). The gap with vibrations is from one snapshot, so its difference from the gap at rest is noisy. A gap is at Γ. It passes over one filled level for every 20 anions, and up to as many empty ones that are spread over fewer than ten atoms. The optical permittivity is from r²SCAN in VASP.", "check_against_measurements": {"summary": "Barriers for holes were compared with 18 photoemission values from three groups, mostly of simple oxides on GaN. A change of insulator within one group's values was 0.63 eV off, against 1.03 eV for predicting no change, but among the metal oxides alone it was hardly better than predicting no change. Barriers for electrons failed the same check (1.6 eV off, no better than no change), and oxynitrides, the interface's own dipole and the other properties are unchecked.", "properties": {"barrier for holes": {"bar": "missed, with an error in a change of 0.63 eV, where 0.5 was allowed and predicting no change gives 1.03", "least_change_taken_as_resolved": "0.65 eV"}}, "failed": {"barrier for electrons": "an error in a change of 1.63 eV, against a bar of 0.50 and 1.60 for predicting no change"}}, "known_limit": "Against 12 measured cases on GaN and SiC, ten of this method's conduction edges were within about 0.8 eV, as often high as low. MgO's was about 3 eV too low, and that of an oxide of Al and Ti 1.5 eV too high. So a change in the barrier for electrons between insulators was no better than predicting none.", "caveats": ["By our own rule, a cell is partly crystallised if its cations' strongest Bragg peak is over half a perfect crystal's. Glassy ones have 0.15 to 0.4 of it, and some lie between.", "The hybrid's gaps of these glasses can miss those of real films by about 2 eV either way. Silica's is 9.9 eV against a measured 8.9 (Afanas'ev and Stesmans, 2000), and MgO's barriers on GaN are 2.3 eV for holes and 0.1 for electrons, against a measured 1.2 and 2.8 (Supardan and colleagues, 2019)."], "quench_ps": 13.8, "partly_crystallised": false, "density_g_cm3": 5.311, "optical_permittivity_zz": 3.603, "gap_ev": {"r2scan": 4.214, "hse06": 5.265, "dielectric_dependent_pbe0": 6.249, "dielectric_dependent_pbe0_with_vibrations": 6.065}, "cations": {"La": {"anions_around": 6.731, "median_bond_angstrom": 2.492}, "Si": {"anions_around": 4.0, "median_bond_angstrom": 1.631}}, "largest_force_left_ev_angstrom": 0.047, "structure_from_learned_potential": {"lattice_angstrom": [[11.505, 0.0, 0.0], [0.0, 11.505, 0.0], [0.0, 0.0, 11.505]], "sites_fractional": [["O", 0.3587, 0.5581, 0.3933], ["O", 0.3672, 0.673, 0.7938], ["O", 0.1806, 0.7214, 0.5878], ["O", 0.451, 0.3538, 0.5389], ["La", 0.0593, 0.5437, 0.5904], ["Si", 0.5491, 0.4277, 0.6105], ["O", 0.1224, 0.6597, 0.9249], ["La", 0.8088, 0.3251, 0.4959], ["La", 0.2573, 0.0036, 0.4463], ["O", 0.7283, 0.6075, 0.7929], ["O", 0.3798, 0.8591, 0.1928], ["La", 0.7284, 0.4894, 0.9773], ["O", 0.5886, 0.7783, 0.8709], ["O", 0.4421, 0.1434, 0.9866], ["O", 0.4417, 0.3535, 0.2432], ["La", 0.4449, 0.7406, 0.0131], ["Si", 0.1185, 0.1814, 0.8249], ["O", 0.0965, 0.9337, 0.5697], ["La", 0.5733, 0.9587, 0.6383], ["Si", 0.7307, 0.7384, 0.2023], ["O", 0.873, 0.0579, 0.8918], ["O", 0.3877, 0.8125, 0.4389], ["La", 0.7403, 0.2441, 0.1922], ["O", 0.2634, 0.0947, 0.6283], ["Si", 0.5315, 0.0727, 0.0685], ["La", 0.2537, 0.3953, 0.3177], ["Si", 0.667, 0.7307, 0.7658], ["O", 0.8992, 0.304, 0.3075], ["La", 0.0622, 0.1993, 0.2327], ["O", 0.5286, 0.9352, 0.0376], ["O", 0.7371, 0.45, 0.1753], ["O", 0.225, 0.8384, 0.9981], ["O", 0.8724, 0.5154, 0.4753], ["La", 0.9202, 0.9886, 0.6903], ["La", 0.544, 0.9118, 0.3112], ["La", 0.6162, 0.2236, 0.8372], ["Si", 0.354, 0.5317, 0.7842], ["O", 0.4703, 0.0294, 0.4712], ["La", 0.9234, 0.689, 0.8539], ["O", 0.4277, 0.1824, 0.7495], ["O", 0.5887, 0.5353, 0.5242], ["Si", 0.7766, 0.0271, 0.4295], ["La", 0.4989, 0.2104, 0.3888], ["La", 0.3889, 0.3371, 0.0442], ["La", 0.9753, 0.8783, 0.2369], ["O", 0.9969, 0.5174, 0.7725], ["O", 0.9561, 0.7433, 0.5471], ["O", 0.2639, 0.507, 0.6776], ["O", 0.3864, 0.9482, 0.7526], ["O", 0.1325, 0.3955, 0.4812], ["O", 0.4855, 0.0904, 0.2014], ["O", 0.7846, 0.1014, 0.5513], ["O", 0.3193, 0.4781, 0.9082], ["O", 0.9039, 0.0113, 0.3719], ["O", 0.0434, 0.2047, 0.9453], ["La", 0.9313, 0.505, 0.2291], ["La", 0.2807, 0.0239, 0.0937], ["O", 0.7456, 0.8772, 0.1814], ["O", 0.1133, 0.8041, 0.3841], ["Si", 0.334, 0.0789, 0.7496], ["O", 0.0245, 0.844, 0.782], ["O", 0.6545, 0.346, 0.6551], ["O", 0.6007, 0.745, 0.6401], ["O", 0.777, 0.8248, 0.76], ["Si", 0.1128, 0.7537, 0.0308], ["O", 0.2243, 0.0817, 0.8503], ["O", 0.6862, 0.0907, 0.3399], ["O", 0.5757, 0.3596, 0.9825], ["O", 0.6875, 0.6804, 0.0818], ["O", 0.0348, 0.1476, 0.72], ["O", 0.9864, 0.8193, 0.028], ["O", 0.1431, 0.0088, 0.2415], ["O", 0.6591, 0.3355, 0.376], ["O", 0.1822, 0.3033, 0.8032], ["O", 0.6626, 0.1135, 0.0416], ["O", 0.714, 0.9019, 0.4671], ["La", 0.4065, 0.6612, 0.5612], ["La", 0.7249, 0.9245, 0.9595], ["O", 0.8509, 0.6975, 0.2688], ["O", 0.2386, 0.2169, 0.1288], ["O", 0.1188, 0.6995, 0.1598], ["O", 0.9239, 0.5322, 0.0201], ["La", 0.5572, 0.5101, 0.2893], ["O", 0.2795, 0.2053, 0.4037], ["La", 0.2839, 0.7125, 0.2808], ["La", 0.7637, 0.6843, 0.4897], ["Si", 0.9051, 0.1684, 0.9713], ["La", 0.2141, 0.8243, 0.7798], ["O", 0.6507, 0.0358, 0.7955], ["O", 0.4214, 0.6018, 0.1492], ["O", 0.6342, 0.7132, 0.3079], ["O", 0.8209, 0.2811, 0.9552], ["La", 0.2645, 0.3003, 0.6071], ["O", 0.9101, 0.1352, 0.1104], ["O", 0.4803, 0.4835, 0.7273], ["Si", 0.0819, 0.8029, 0.5213], ["La", 0.0934, 0.449, 0.9398], ["O", 0.1018, 0.4105, 0.1786]]}, "structure_after_r2scan": {"lattice_angstrom": [[11.647, 0.001, -0.156], [0.001, 11.961, -0.006], [-0.156, -0.006, 10.992]], "sites_fractional": [["O", 0.3596, 0.5846, 0.3846], ["O", 0.363, 0.6579, 0.8032], ["O", 0.1921, 0.7106, 0.5847], ["O", 0.4353, 0.343, 0.5464], ["La", 0.0547, 0.5511, 0.5775], ["Si", 0.5339, 0.4196, 0.614], ["O", 0.128, 0.6497, 0.9362], ["La", 0.7851, 0.3289, 0.4914], ["La", 0.2573, 0.0123, 0.4387], ["O", 0.7217, 0.6099, 0.8059], ["O", 0.3492, 0.9489, 0.2541], ["La", 0.7195, 0.4698, 0.9622], ["O", 0.5876, 0.7964, 0.8355], ["O", 0.4063, 0.0836, 0.0052], ["O", 0.4163, 0.3782, 0.2195], ["La", 0.4685, 0.7336, 0.9925], ["Si", 0.107, 0.1818, 0.8159], ["O", 0.1254, 0.9158, 0.5924], ["La", 0.5401, 0.9342, 0.6344], ["Si", 0.74, 0.746, 0.1895], ["O", 0.8693, 0.0543, 0.8884], ["O", 0.4187, 0.8186, 0.4693], ["La", 0.7252, 0.2329, 0.1801], ["O", 0.2765, 0.1163, 0.6295], ["Si", 0.5242, 0.051, 0.0713], ["La", 0.2429, 0.4623, 0.27], ["Si", 0.6792, 0.7285, 0.7539], ["O", 0.8844, 0.3088, 0.3081], ["La", 0.0716, 0.2254, 0.2512], ["O", 0.5379, 0.9148, 0.0808], ["O", 0.7231, 0.456, 0.1703], ["O", 0.2655, 0.8012, 0.0345], ["O", 0.8618, 0.5248, 0.4665], ["La", 0.9335, 0.9746, 0.682], ["La", 0.5643, 0.9372, 0.3175], ["La", 0.6357, 0.2027, 0.8179], ["Si", 0.344, 0.5215, 0.7899], ["O", 0.4746, 0.0497, 0.4655], ["La", 0.9266, 0.6872, 0.8824], ["O", 0.423, 0.1837, 0.7968], ["O", 0.5706, 0.5167, 0.5177], ["Si", 0.7837, 0.0362, 0.455], ["La", 0.4578, 0.2243, 0.3672], ["La", 0.3844, 0.2904, 0.008], ["La", 0.9657, 0.9046, 0.2528], ["O", 0.9911, 0.5356, 0.7667], ["O", 0.9771, 0.7463, 0.5257], ["O", 0.2534, 0.4991, 0.6778], ["O", 0.3664, 0.9555, 0.7646], ["O", 0.1253, 0.4213, 0.4388], ["O", 0.5306, 0.1155, 0.2021], ["O", 0.7902, 0.1324, 0.5596], ["O", 0.3133, 0.4631, 0.9166], ["O", 0.9119, 0.9812, 0.4453], ["O", 0.0329, 0.2031, 0.9394], ["La", 0.9142, 0.4982, 0.2319], ["La", 0.2353, 0.0199, 0.09], ["O", 0.77, 0.8786, 0.1683], ["O", 0.1397, 0.8234, 0.3764], ["Si", 0.3287, 0.0875, 0.7641], ["O", 0.0298, 0.8442, 0.8083], ["O", 0.6444, 0.349, 0.6624], ["O", 0.6204, 0.7296, 0.6178], ["O", 0.7947, 0.8086, 0.756], ["Si", 0.1505, 0.7218, 0.0601], ["O", 0.2117, 0.091, 0.8545], ["O", 0.7285, 0.0797, 0.3277], ["O", 0.5784, 0.3264, 0.981], ["O", 0.6986, 0.6954, 0.0584], ["O", 0.0305, 0.1401, 0.7032], ["O", 0.0429, 0.8052, 0.0828], ["O", 0.113, 0.0343, 0.2568], ["O", 0.6346, 0.32, 0.3596], ["O", 0.1652, 0.3018, 0.7928], ["O", 0.6423, 0.0941, 0.0104], ["O", 0.7039, 0.9263, 0.4933], ["La", 0.4168, 0.6527, 0.5685], ["La", 0.7229, 0.9243, 0.9469], ["O", 0.8568, 0.6974, 0.2604], ["O", 0.2325, 0.2105, 0.1182], ["O", 0.176, 0.6402, 0.1766], ["O", 0.9088, 0.5242, 0.0116], ["La", 0.5546, 0.5107, 0.2832], ["O", 0.2488, 0.2101, 0.3957], ["La", 0.3222, 0.7545, 0.2806], ["La", 0.7795, 0.7006, 0.4764], ["Si", 0.9019, 0.1617, 0.9729], ["La", 0.2117, 0.8154, 0.784], ["O", 0.6478, 0.0204, 0.7728], ["O", 0.4493, 0.6378, 0.1573], ["O", 0.6458, 0.7321, 0.2996], ["O", 0.8134, 0.2671, 0.951], ["La", 0.2404, 0.3071, 0.5858], ["O", 0.9065, 0.1317, 0.1173], ["O", 0.4712, 0.4807, 0.7333], ["Si", 0.1054, 0.8008, 0.5159], ["La", 0.0856, 0.4432, 0.9344], ["O", 0.0794, 0.4063, 0.151]]}, "run_times": ["r²SCAN and HSE06 on the channel's crystal in our DFT code (8 atoms): 8 s on 16 vCPUs (Intel Xeon).", "melt, quench and vibrations of the glass with PET-MAD, 6 runs (98 atoms): 1,743 to 2,119 s each on 4 vCPUs (AMD EPYC).", "r²SCAN relaxation of the glass in our DFT code, 6 runs (98 atoms): 202 to 848 s each on 16 vCPUs (AMD EPYC, Intel Xeon).", "levels of the glass in our DFT code, once with HSE06 and twice with dielectric-dependent PBE0, 6 runs (98 atoms): 207 to 514 s each on 16 vCPUs (AMD EPYC).", "melt and quench of the insulator on the channel with PET-MAD, 10 runs (270 atoms): 756 to 2,192 s each on 16 vCPUs (AMD EPYC, Intel Xeon).", "r²SCAN relaxation of the stack in our DFT code, 10 runs (366 atoms): 169 to 411 s each on 16 vCPUs (AMD EPYC, Intel Xeon)."]}